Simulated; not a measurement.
{"formula": "In2Ge2O7", "space_group": "Fd-3m", "property": "Seebeck coefficient against doping and temperature", "of": {"carriers": "holes"}, "method": {"name": "Boltzmann equation at a constant relaxation time, on r²SCAN's bands with spin–orbit coupling", "program": "The DFT code and BoltzTraP2 26.3.1"}, "notes": ["BoltzTraP2 interpolated the bands from 58 k-points that symmetry leaves distinct, and misses further points near the edges by about 2 meV.", "Each mass is that of one parabolic band with as many holes and the same conductivity or Seebeck coefficient.", "While one sign of carrier conducts, the coefficient depends on how the relaxation time changes with energy, and not on its length. The second set of values has scattering in proportion to the density of states, which in doped crystals missed measurements by more, nearly always falling short, and sometimes had the wrong sign.", "Doping only moves the Fermi level in the static crystal's bands, which is crude at 10²¹ per cm³. Phonon drag and polarons are left out, and whether the crystal can be so doped or so heated isn't calculated.", "The remaining notes are on the crystal's structure and ground state.", "The gap of an oxide of Zn, Cd, In or tetravalent Sn in r²SCAN is often half the real one."], "caution": "Some of these results are doubtful; see the notes after them.", "values": {"net_doping_per_cm3": [1e+18, 1e+19, 1e+20, 1e+21], "seebeck_coefficient_microvolt_per_K": {"300 K": [801, 602, 404, 207], "600 K": [847, 649, 450, 251], "900 K": [866, 667, 469, 269]}, "seebeck_coefficient_with_scattering_by_density_of_states_microvolt_per_K": {"300 K": [780, 581, 385, 199], "600 K": [867, 669, 470, 275], "900 K": [892, 694, 495, 296]}, "conductivity_over_relaxation_time_1e18_per_ohm_m_s": {"300 K": [0.0069, 0.068, 0.68, 6.5], "600 K": [0.0055, 0.055, 0.55, 5.4], "900 K": [0.0047, 0.047, 0.47, 4.6]}, "fermi_level_below_the_valence_band_top_eV": {"300 K": [-0.18, -0.12, -0.06, 0.0], "600 K": [-0.42, -0.3, -0.18, -0.05], "900 K": [-0.66, -0.48, -0.3, -0.11]}, "conductivity_mass_in_electron_masses": {"300 K": [4.1, 4.1, 4.1, 4.3], "600 K": [5.1, 5.1, 5.1, 5.3], "900 K": [5.9, 5.9, 6.0, 6.1]}, "seebeck_mass_in_electron_masses": {"300 K": [11, 11, 11, 10], "600 K": [7.7, 7.7, 7.7, 7.4], "900 K": [5.9, 6.0, 5.9, 5.7]}, "highest_power_factor_over_relaxation_time_1e10_W_per_m_K2_s": {"300 K": 28, "600 K": 34, "900 K": 33}, "doping_at_that_power_factor_per_cm3": {"300 K": 1e+21, "600 K": 1e+21, "900 K": 1e+21}, "seebeck_coefficient_at_that_power_factor_microvolt_per_K": {"300 K": 207, "600 K": 251, "900 K": 269}, "gap_of_these_bands_eV": 2.07}, "structure": {"origin_choice": 2, "cell": {"a": 9.738}, "sites": [["In", "16c", 0, 0, 0], ["Ge", "16d", 0.5, 0.5, 0.5], ["O", "8a", 0.125, 0.125, 0.125], ["O", "48f", 0.4214, 0.125, 0.125]], "relaxed_in": "r²SCAN", "starting_structure": "a calculated one from the Materials Project"}, "ground_state": {"method": "r²SCAN", "program": "dft", "energy_above_hull_meV_per_atom": 0, "magnetic_order": "none"}, "notes_on_the_results": {"notes": ["The bands have a gap of 2.07 eV, against a gap of 2.07 eV without spin–orbit coupling.", "Within 0.3 eV of their top, the valence bands have maxima at X (3 valleys, shared by 2 bands), at Γ (one valley, 0.05 eV lower), at Γ (one valley, shared by 2 bands, 0.07 eV lower) and at L (4 valleys, 0.30 eV lower). Valleys with a barrier of under 15 meV between them count as one.", "The highest power factor is sought among the dopings of 10¹⁷ to 10²¹ per cm³ that give the coefficient the carriers' own sign, and leave the Fermi level within 0.5 eV of the gap. At 300, 600 and 900 K it is still rising at one of those limits."], "on_the_method": {"known_error": "In our only tests with gaps over 1 eV in r²SCAN, on three oxides and TiCoSb, whose gaps reach 2.2 eV, it fell short of all 14 measured coefficients, typically by a third."}}, "run_times": {"this_property": ["r²SCAN+SOC single point with band energies, 3 runs (22 atoms, 4×4×4 k-mesh): from 12 s (bands at 16 k-points) to 31 s (bands at 66 k-points) on 16 vCPUs (AMD EPYC), summing to 56 s.", "BoltzTraP2, band interpolation and Boltzmann transport (22 atoms, 12 bands, 58 irreducible k-points): 5 s on 4 vCPUs (AMD EPYC).", "BoltzTraP2, band interpolation and search for valleys (22 atoms, 12 bands, 58 irreducible k-points): 2 s on 4 vCPUs (AMD EPYC).", "Together these used 15 vCPU-minutes."]}}